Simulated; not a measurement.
{"material": "amorphous BeHfO₃ on InGaAs₂", "family": "amorphous insulators on silicon, germanium and other cubic channels", "design": {"channel": "InGaAs2", "host": "Hf", "guest": "Be", "share": 0.5, "nitrogen": 0}, "what": "one cell of amorphous BeHfO₃", "formula": "Be23Hf23O69", "method": "Quenched from the melt with the learned potential PET-MAD, which also gave the vibrations, and relaxed with its cell in r²SCAN (our DFT code). The gap with vibrations is from one snapshot, so its difference from the gap at rest is noisy. A gap is at Γ. It passes over one filled level for every 20 anions, and up to as many empty ones that are spread over fewer than ten atoms. The optical permittivity is from r²SCAN in VASP.", "check_against_measurements": {"summary": "This method failed its check, against internal photoemission from one group on 12 channels and photoemission from seven groups on silicon. Between channels, a change in the insulator's conduction edge over the channel's valence edge was 0.68 eV off (root mean square), where 0.5 was allowed and predicting no change gives 0.70. A change of insulator was 0.69 eV off for electrons, against 0.64, and 0.87 for holes, against 0.92. Without silica, both were about twice as far off as predicting no change. Against internal photoemission, the conduction edges of insulators other than silica lay 0.5 eV too low on silicon, on average, and 0.5 eV too high on germanium. Barriers for holes were 0.7 eV too high on average, and Al₂O₃'s and HfO₂'s on silicon 0.9 to 2.3 eV too high. Nine of the alloy channels weren't compared, SiGe among them. The channel's gap, which the barrier for electrons subtracts, is unchecked, as are the density, the permittivity and the bonds.", "properties": {}}, "caveats": ["By our own rule, a cell is partly crystallised if its cations' strongest Bragg peak is over half a perfect crystal's. Glassy ones have 0.15 to 0.4 of it, and some lie between.", "The hybrid's gaps of these glasses can miss those of real films by about 2 eV either way. Silica's is 9.9 eV against a measured 8.9 (Afanas'ev and Stesmans, 2000)."], "quench_ps": 14.7, "partly_crystallised": false, "density_g_cm3": 6.973, "optical_permittivity_zz": 3.564, "gap_ev": {"r2scan": 5.039, "hse06": 6.175, "dielectric_dependent_pbe0": 7.241, "dielectric_dependent_pbe0_with_vibrations": 6.808}, "cations": {"Be": {"anions_around": 3.522, "median_bond_angstrom": 1.607}, "Hf": {"anions_around": 6.565, "median_bond_angstrom": 2.105}}, "largest_force_left_ev_angstrom": 0.045, "structure_from_learned_potential": {"lattice_angstrom": [[10.888, 0.0, 0.0], [0.0, 10.888, 0.0], [0.0, 0.0, 10.888]], "sites_fractional": [["O", 0.6524, 0.3172, 0.7194], ["Hf", 0.9175, 0.7924, 0.3648], ["Hf", 0.2099, 0.0074, 0.5547], ["O", 0.4006, 0.3113, 0.3521], ["O", 0.9441, 0.7087, 0.1884], ["O", 0.9344, 0.5352, 0.6285], ["O", 0.1226, 0.6355, 0.0522], ["Be", 0.9858, 0.2798, 0.3976], ["O", 0.4563, 0.4633, 0.1535], ["O", 0.4992, 0.309, 0.9383], ["O", 0.7903, 0.4888, 0.8203], ["O", 0.9135, 0.0583, 0.0707], ["O", 0.7075, 0.4793, 0.0642], ["O", 0.807, 0.3294, 0.5143], ["O", 0.5679, 0.8731, 0.251], ["Hf", 0.4349, 0.1893, 0.4946], ["Hf", 0.4345, 0.6765, 0.854], ["O", 0.8095, 0.7497, 0.7638], ["O", 0.9943, 0.0341, 0.8371], ["Hf", 0.7905, 0.3276, 0.181], ["Be", 0.551, 0.3617, 0.6316], ["Be", 0.5968, 0.748, 0.3309], ["Hf", 0.356, 0.3724, 0.0225], ["Hf", 0.6065, 0.8928, 0.0481], ["Be", 0.6846, 0.2783, 0.4475], ["O", 0.6225, 0.1567, 0.508], ["Be", 0.9096, 0.9799, 0.9475], ["Be", 0.778, 0.2752, 0.6609], ["Be", 0.0766, 0.5169, 0.5732], ["O", 0.7465, 0.7197, 0.3435], ["O", 0.3393, 0.22, 0.1273], ["O", 0.1591, 0.1178, 0.2243], ["O", 0.6779, 0.0423, 0.1362], ["O", 0.1598, 0.6368, 0.577], ["O", 0.1925, 0.6937, 0.2726], ["Be", 0.2021, 0.8356, 0.3319], ["O", 0.2332, 0.0742, 0.9175], ["O", 0.8412, 0.9616, 0.3162], ["O", 0.2583, 0.8492, 0.4695], ["Hf", 0.2766, 0.4324, 0.733], ["O", 0.3197, 0.527, 0.9195], ["Be", 0.9969, 0.8443, 0.6314], ["O", 0.7511, 0.9986, 0.9212], ["O", 0.251, 0.3086, 0.8681], ["Be", 0.9322, 0.7527, 0.8518], ["O", 0.3821, 0.581, 0.6908], ["O", 0.0455, 0.7776, 0.7505], ["O", 0.2435, 0.1779, 0.4645], ["Hf", 0.6239, 0.8059, 0.6038], ["Be", 0.4951, 0.5981, 0.1356], ["Be", 0.1484, 0.2566, 0.5613], ["Be", 0.6748, 0.048, 0.5922], ["O", 0.1329, 0.5522, 0.7967], ["O", 0.7225, 0.4648, 0.3089], ["O", 0.0865, 0.3779, 0.3539], ["Hf", 0.2636, 0.7535, 0.1075], ["O", 0.9227, 0.2219, 0.2779], ["Be", 0.8967, 0.446, 0.7424], ["Hf", 0.7261, 0.648, 0.9009], ["O", 0.4343, 0.6982, 0.0585], ["O", 0.3743, 0.5558, 0.4212], ["Hf", 0.3443, 0.6884, 0.5361], ["Hf", 0.0752, 0.5383, 0.2346], ["O", 0.1544, 0.397, 0.5983], ["O", 0.5859, 0.7854, 0.8818], ["Hf", 0.293, 0.0461, 0.0931], ["Be", 0.8492, 0.6759, 0.643], ["O", 0.314, 0.8943, 0.2383], ["O", 0.1662, 0.1674, 0.6899], ["O", 0.5663, 0.6293, 0.2516], ["O", 0.0196, 0.2044, 0.512], ["O", 0.033, 0.9732, 0.5962], ["Hf", 0.2321, 0.28, 0.2802], ["O", 0.4397, 0.9594, 0.0335], ["Be", 0.1162, 0.6604, 0.7106], ["O", 0.7863, 0.1086, 0.6784], ["Hf", 0.6623, 0.3723, 0.9034], ["O", 0.7106, 0.7366, 0.0729], ["O", 0.9726, 0.8469, 0.9584], ["Hf", 0.7998, 0.5119, 0.4765], ["O", 0.4128, 0.32, 0.6363], ["O", 0.6175, 0.969, 0.7059], ["O", 0.906, 0.6439, 0.9504], ["Hf", 0.6584, 0.0401, 0.3261], ["O", 0.756, 0.2453, 0.018], ["Hf", 0.7784, 0.6081, 0.1881], ["O", 0.4681, 0.0573, 0.348], ["O", 0.9475, 0.583, 0.3866], ["Be", 0.9855, 0.7162, 0.0444], ["O", 0.3961, 0.0393, 0.5967], ["Hf", 0.9848, 0.0515, 0.2339], ["O", 0.9116, 0.7733, 0.5488], ["O", 0.9065, 0.3038, 0.7328], ["O", 0.7165, 0.6365, 0.5851], ["O", 0.2073, 0.4217, 0.1602], ["O", 0.5903, 0.3956, 0.4939], ["Be", 0.2209, 0.1797, 0.8244], ["Be", 0.4406, 0.9306, 0.2915], ["Hf", 0.1408, 0.9111, 0.8732], ["Be", 0.1885, 0.6016, 0.9202], ["O", 0.518, 0.7538, 0.4616], ["Be", 0.3921, 0.931, 0.6896], ["O", 0.9195, 0.4639, 0.1669], ["O", 0.2508, 0.9245, 0.7188], ["Hf", 0.9728, 0.137, 0.6851], ["O", 0.5674, 0.5462, 0.872], ["O", 0.1687, 0.9059, 0.0611], ["O", 0.6851, 0.9371, 0.492], ["Hf", 0.5047, 0.4675, 0.3399], ["Be", 0.769, 0.098, 0.0367], ["O", 0.6817, 0.2321, 0.304], ["O", 0.2567, 0.7504, 0.9009], ["Be", 0.718, 0.0231, 0.7855], ["O", 0.0695, 0.9019, 0.3262], ["O", 0.4457, 0.7972, 0.6814]]}, "structure_after_r2scan": {"lattice_angstrom": [[11.058, 0.259, 0.228], [0.259, 10.817, 0.01], [0.228, 0.01, 10.794]], "sites_fractional": [["O", 0.6555, 0.323, 0.7154], ["Hf", 0.9067, 0.798, 0.3646], ["Hf", 0.2082, 0.0102, 0.5554], ["O", 0.4018, 0.3123, 0.3551], ["O", 0.9415, 0.7116, 0.191], ["O", 0.9373, 0.5347, 0.6257], ["O", 0.1215, 0.6364, 0.0548], ["Be", 0.9825, 0.2766, 0.4012], ["O", 0.4618, 0.4601, 0.1492], ["O", 0.5079, 0.3044, 0.9369], ["O", 0.7916, 0.4902, 0.8177], ["O", 0.9056, 0.0593, 0.0707], ["O", 0.7129, 0.4824, 0.0609], ["O", 0.8098, 0.328, 0.505], ["O", 0.5663, 0.873, 0.2461], ["Hf", 0.4335, 0.1871, 0.498], ["Hf", 0.4365, 0.6762, 0.8562], ["O", 0.8186, 0.7485, 0.7706], ["O", 0.9898, 0.0318, 0.8398], ["Hf", 0.8002, 0.3278, 0.1779], ["Be", 0.5532, 0.362, 0.6294], ["Be", 0.5943, 0.7458, 0.3271], ["Hf", 0.3625, 0.3688, 0.0239], ["Hf", 0.6043, 0.8986, 0.043], ["Be", 0.6863, 0.2813, 0.4434], ["O", 0.6222, 0.1582, 0.5036], ["Be", 0.9039, 0.9772, 0.9484], ["Be", 0.7794, 0.2767, 0.6522], ["Be", 0.0808, 0.5166, 0.5751], ["O", 0.7429, 0.7152, 0.3442], ["O", 0.3408, 0.2145, 0.1289], ["O", 0.1558, 0.1219, 0.2283], ["O", 0.6678, 0.0483, 0.1306], ["O", 0.1641, 0.6337, 0.5794], ["O", 0.1892, 0.6919, 0.2764], ["Be", 0.1959, 0.8324, 0.3374], ["O", 0.2222, 0.0736, 0.9199], ["O", 0.8371, 0.9675, 0.3062], ["O", 0.2563, 0.8486, 0.4693], ["Hf", 0.2798, 0.4328, 0.735], ["O", 0.3228, 0.5241, 0.92], ["Be", 0.9997, 0.8416, 0.6309], ["O", 0.7521, 0.9993, 0.9172], ["O", 0.2595, 0.305, 0.8687], ["Be", 0.9327, 0.7487, 0.8569], ["O", 0.3852, 0.5807, 0.6923], ["O", 0.0459, 0.7784, 0.7526], ["O", 0.2471, 0.1813, 0.4686], ["Hf", 0.6192, 0.8092, 0.6005], ["Be", 0.4972, 0.5959, 0.1338], ["Be", 0.146, 0.2571, 0.5676], ["Be", 0.6796, 0.0471, 0.5861], ["O", 0.1366, 0.5545, 0.804], ["O", 0.7319, 0.4665, 0.3058], ["O", 0.0809, 0.3751, 0.3556], ["Hf", 0.2584, 0.753, 0.1121], ["O", 0.9239, 0.2197, 0.2801], ["Be", 0.896, 0.4445, 0.7355], ["Hf", 0.7262, 0.6482, 0.9009], ["O", 0.4289, 0.6945, 0.0592], ["O", 0.3824, 0.5585, 0.4199], ["Hf", 0.3475, 0.6886, 0.5378], ["Hf", 0.0728, 0.5375, 0.2347], ["O", 0.1585, 0.3957, 0.6037], ["O", 0.5843, 0.7848, 0.879], ["Hf", 0.2865, 0.0457, 0.0918], ["Be", 0.8533, 0.6784, 0.6444], ["O", 0.3123, 0.8938, 0.2386], ["O", 0.159, 0.1671, 0.6957], ["O", 0.5669, 0.6267, 0.2484], ["O", 0.0261, 0.2011, 0.514], ["O", 0.0357, 0.97, 0.595], ["Hf", 0.2354, 0.2782, 0.286], ["O", 0.436, 0.9598, 0.0283], ["Be", 0.1195, 0.6602, 0.7144], ["O", 0.7879, 0.1073, 0.6692], ["Hf", 0.6654, 0.3727, 0.9018], ["O", 0.7069, 0.7423, 0.0718], ["O", 0.9716, 0.8432, 0.9634], ["Hf", 0.8014, 0.5167, 0.4723], ["O", 0.419, 0.3198, 0.6382], ["O", 0.6242, 0.9709, 0.7031], ["O", 0.9015, 0.6417, 0.9618], ["Hf", 0.6532, 0.0427, 0.3199], ["O", 0.7589, 0.2472, 0.0159], ["Hf", 0.7829, 0.6102, 0.18], ["O", 0.4644, 0.0557, 0.3503], ["O", 0.9468, 0.586, 0.3866], ["Be", 0.9844, 0.7143, 0.0471], ["O", 0.3914, 0.0372, 0.601], ["Hf", 0.9876, 0.0478, 0.2273], ["O", 0.9133, 0.7765, 0.5504], ["O", 0.9005, 0.3023, 0.7273], ["O", 0.7212, 0.6434, 0.5914], ["O", 0.2154, 0.4234, 0.1666], ["O", 0.5936, 0.4006, 0.4923], ["Be", 0.2161, 0.1807, 0.8267], ["Be", 0.4373, 0.9296, 0.2908], ["Hf", 0.1356, 0.9102, 0.8785], ["Be", 0.1929, 0.6025, 0.924], ["O", 0.5163, 0.7571, 0.4613], ["Be", 0.3813, 0.9294, 0.6927], ["O", 0.9264, 0.4625, 0.1635], ["O", 0.2435, 0.9221, 0.7193], ["Hf", 0.9698, 0.1324, 0.6862], ["O", 0.5701, 0.5462, 0.8765], ["O", 0.1587, 0.91, 0.0704], ["O", 0.6855, 0.935, 0.4838], ["Hf", 0.5111, 0.4612, 0.334], ["Be", 0.7643, 0.1006, 0.0348], ["O", 0.6806, 0.2382, 0.2984], ["O", 0.2553, 0.7503, 0.9052], ["Be", 0.7212, 0.0229, 0.7801], ["O", 0.062, 0.8986, 0.3295], ["O", 0.4452, 0.7991, 0.6866]]}, "run_times": ["r²SCAN and HSE06 on the channel's crystal in our DFT code (8 atoms): 279 s on 16 vCPUs (AMD EPYC).", "melt, quench and vibrations of the glass with PET-MAD, 6 runs (115 atoms): 3,082 to 3,896 s each on 4 vCPUs (AMD EPYC).", "r²SCAN relaxation of the glass in our DFT code, 6 runs (115 atoms): 161 to 520 s each on 16 vCPUs (AMD EPYC, Intel Xeon).", "levels of the glass in our DFT code, once with HSE06 and twice with dielectric-dependent PBE0, 6 runs (115 atoms): 367 to 739 s each on 16 vCPUs (AMD EPYC, Intel Xeon).", "melt and quench of the insulator on the channel with PET-MAD, 10 runs (260 atoms): 1,056 to 2,362 s each on 16 vCPUs (AMD EPYC).", "r²SCAN relaxation of the stack in our DFT code, 10 runs (260 atoms): 331 to 962 s each on 16 vCPUs (AMD EPYC, Intel Xeon)."]}